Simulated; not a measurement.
{"formula": "Bi2MnTe4", "space_group": "R-3m", "property": "the elastic constants, and the bulk, shear and Young's moduli, in a hybrid", "method": {"name": "small strains in a hybrid, starting from the crystal as relaxed in B3LYP", "program": "dft", "run_in": "B3LYP", "as_run": ["The DFT code strained the relaxed crystal in B3LYP. Its stresses aren't corrected for its coarse k-mesh, since we make no such correction for a magnetic insulator."], "by_quantity": ["elastic constant C₁₁, elastic constant C₁₂, elastic constant C₁₃, elastic constant C₃₃, elastic constant C₄₄, elastic constant C₆₆: B3LYP; from a calculation that gave no moduli"], "in_general": "The crystal is strained slightly along each independent direction, in the hybrid that relaxed it and its own magnetic order. Each cell's atoms are relaxed on a coarse k-mesh, and r²SCAN's change of stress on a fine one corrects for that, except in a magnetic or correlated insulator, or where a strain nearly closes r²SCAN's gap. The moduli are Hill's means at 0 K. The DFT code relaxes the crystal and each strained cell's atoms, and gives the stresses. Our own scripts combine them and fit the constants."}, "notes": ["The DFT code strained the relaxed crystal in B3LYP. Its stresses aren't corrected for its coarse k-mesh, since we make no such correction for a magnetic insulator."], "caution": "Some of these results are doubtful; see the notes after them.", "structure": {"cell": {"a": 4.427, "c": 54.982}, "sites": [["Bi", "6c", 0, 0, 0.4019], ["Mn", "3a", 0, 0, 0], ["Te", "6c", 0, 0, 0.0996], ["Te", "6c", 0, 0, 0.3045]], "relaxed_in": "B3LYP", "starting_structure": "a measured one from the Crystallography Open Database"}, "values": {"bulk_modulus_in_GPa": null, "shear_modulus_in_GPa": null, "Young's_modulus_in_GPa": null}, "notes_on_the_results": {"notes": ["Elastic constants in GPa (atoms relaxed under strains of about 1%, x along a and y in the plane of a and b): C₁₁ = 40.3, C₁₂ = 15.7, C₁₃ = 0.0, C₃₃ = 0.1, C₄₄ = 0.1, C₁₄ = 0.0.", "Hill's mean would give a bulk modulus of 6.3 GPa and a shear modulus of 3.5 GPa. Those may be far off, and don't count as results, since the strain ε₃ costs too little to tell whether the crystal is mechanically stable."], "on_the_method": {"caveats": ["Its layers, chains or molecules are all but unbound in this functional, so its volume probably depends on where the relaxation stopped."]}}, "run_times": {"this_calculation": ["B3LYP relaxation in a fixed cell for the elastic constants, 5 runs (14 atoms, 25 k-points, spin-polarised): from 7.2 min (3 steps) to 45 min (7 steps) on 32 vCPUs, summing to 2.5 h."]}}